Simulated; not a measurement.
{"formula": "SrYPt4", "space_group": "F-43m", "property": "plasma frequency and Fermi velocity", "method": {"name": "r²SCAN", "program": "The DFT code and BoltzTraP2 26.3.1", "known_error": "In our tests on 28 metals, its plasma frequencies missed the measured ones by 13% in the median and were mostly too high, most of all in the magnets Fe and FeSn, at 1.7 and 2.6 times the measured."}, "notes": ["BoltzTraP2 interpolated the bands from 165 irreducible k-points. The sums over the Fermi surface are at 300 K, without spin–orbit coupling. The plasma frequency is Drude's, unscreened. All electrons are taken to have one mean free path λ, which isn't calculated. Correlations that make electrons heavier are left out."], "structure": {"cell": {"a": 7.728}, "sites": [["Sr", "4a", 0, 0, 0], ["Y", "4c", 0.25, 0.25, 0.25], ["Pt", "16e", 0.6249, 0.6249, 0.6249]], "relaxed_in": "r²SCAN", "starting_structure": "a calculated one from the Alexandria database"}, "values": {"plasma_frequency_eV": 4.68, "rms_fermi_velocity_1e5_m_per_s": 4.84, "resistivity_times_mean_free_path_1e-16_ohm_m2": 11.7}, "ground_state": {"method": "r²SCAN", "program": "dft", "energy_above_hull_meV_per_atom": 60, "magnetic_order": "none"}, "notes_on_the_results": {"notes": ["On their own k-mesh, these sums have 0.69 states per eV and atom at the Fermi level."]}, "run_times": {"this_property": ["r²SCAN single point with band energies, 5 runs (6 atoms, 7×7×7 k-mesh): from 10 s (bands at 35 k-points) to 36 s (bands at 320 k-points) on 4 vCPUs (AMD EPYC), summing to 1.9 min.", "BoltzTraP2, band interpolation and Boltzmann transport, 3 runs (6 atoms, 6 bands): from 6 s (35 irreducible k-points) to 7 s (165 irreducible k-points) on 4 vCPUs (AMD EPYC), summing to 19 s.", "Together these used 8.9 vCPU-minutes."]}}